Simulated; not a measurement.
{"formula": "AuSc6Se5", "space_group": "C2/m", "property": "relaxed structure and formation energy", "method": {"name": "r²SCAN", "program": "our DFT code", "known_error": "On compounds other than oxides and halides in our tests, it missed measured formation enthalpies by 0.06 eV per atom and volumes by 1.6% on average. Its competing phases and elements may have used any of our builds. Put on one zero, their energies agreed within 0.13 meV per atom in nine of ten, but about one magnetic run in fifty ended in another state."}, "notes": ["A learned potential took the relaxation's first steps, and DFT finished it. No distortion of lower symmetry was looked for, except any that an order of spins or orbitals brings, so the crystal may be unstable against one.", "The values with spin–orbit coupling rest on a further run, with no atom moved. All the others leave it out. In our tests on six compounds, our DFT code and VASP differed by 0.01 eV per atom on average in the coupling's effect on the formation energy.", "The hull is built from a list of measured and predicted phases of these elements, in the same method. Most of those were relaxed by a learned potential and then loosely by DFT, which in a few left the potential's cell as it was.", "In our tests the cohesive energies of 22 transition metals missed by 0.4 eV per atom on average, and a compound carries its elements' errors in proportion.", "The states at the Fermi level are averaged over about 0.1 eV.", "A label such as Sc1 counts that element's sites, in the structure's order.", "The formation energy is relative to fcc Au, hcp Sc (ferromagnetic in r²SCAN, unlike the real metal; the moments lower that metal by about 40 meV per Sc atom) and trigonal Se.", "Our list of phases has no other structure of this formula, so none was compared."], "values": {"formation_energy_eV_per_atom": -1.662, "energy_above_hull_meV_per_atom": 11, "cohesive_energy_eV_per_atom": 5.01, "band_gap_eV": 0.0, "states_at_fermi_level_per_eV_per_atom": 0.33, "unenhanced_sommerfeld_coefficient_mJ_per_K2_per_mol_of_atoms": 0.78, "density_g_per_cm3": 5.75, "volume_Å3_per_atom": 20.73, "magnetic_order": "none", "formation_energy_with_spin_orbit_eV_per_atom": -1.674, "band_gap_with_spin_orbit_eV": 0.0, "states_at_fermi_level_with_spin_orbit_per_eV_per_atom": 0.33, "dimensions_of_bonding": 3, "is_polar": false, "nearest_neighbours_Å": {"Au–Sc": 2.69, "Sc–Se": 2.74}, "neighbours": {"Au": "6 Sc at 2.69 Å [octahedron]", "Sc1": "1 Au at 2.69 Å and 5 Se (2 at 2.74, 2 at 2.78 and 1 at 2.80 Å)", "Sc2": "1 Au at 2.69 Å and 5 Se at 2.74 to 2.77 Å", "Se1": "6 Sc (4 at 2.76 and 2 at 2.80 Å)", "Se2": "6 Sc (4 at 2.74 and 2 at 2.75 Å)", "Se3": "6 Sc (2 at 2.75, 2 at 2.77 and 2 at 2.78 Å)"}, "shortest_distances_of_other_pairs_Å": {"Sc–Sc": 3.8}, "lowest_mixture_of_other_formulas": [{"formula": "ScSe", "space_group": "P6_3/mmc", "share_of_atoms": 0.833, "formation_energy_eV_per_atom": -1.836, "structure_is_by_analogy": true}, {"formula": "ScAu", "space_group": "Cmcm", "share_of_atoms": 0.167, "formation_energy_eV_per_atom": -0.86, "structure_is_by_analogy": true}], "energy_above_that_mixture_meV_per_atom": 11}, "structure": {"cell": {"a": 6.734, "b": 11.65, "c": 6.723, "beta": 109.38}, "sites": [["Au", "2a", 0, 0, 0], ["Sc", "4i", 0.2447, 0, 0.7544], ["Sc", "8j", 0.2444, 0.1637, 0.2439], ["Se", "2d", 0, 0.5, 0.5], ["Se", "4g", 0, 0.3343, 0], ["Se", "4h", 0, 0.1704, 0.5]], "relaxed_in": "r²SCAN", "before_relaxation": {"source": "a calculated one from the Alexandria database", "space_group": "C2/m", "cell": {"a": 6.729, "b": 11.682, "c": 6.735, "beta": 109.53}, "sites": [["Au", "2a", 0, 0, 0], ["Sc", "4i", 0.2499, 0, 0.7508], ["Sc", "8j", 0.2485, 0.1673, 0.2477], ["Se", "2d", 0, 0.5, 0.5], ["Se", "4g", 0, 0.3345, 0], ["Se", "4h", 0, 0.1685, 0.5]]}}, "notes_on_the_results": {"notes": ["Through its 5 Se, each Sc shares edges with 8 Sc, and corners with 9 Sc (Sc–Se–Sc 87 to 180°). That count leaves out Au.", "The ScSe in the mixture lies 33 meV per atom below a measured form, which is in space group Fm-3m (COD 1537916).", "The ScAu in the mixture lies 5 meV per atom below a measured form, which is in space group Pm-3m (COD 1510291).", "No lower state came from starting with parallel spins."]}, "run_times": {"relaxation_and_ground_state": ["The learned potential PET-MAD, first guess at the structure, which DFT may not use (12 atoms): 11 s on 4 vCPUs (Intel Xeon).", "Our DFT code, r²SCAN single point, 2 runs (12 atoms): 14 s (135 k-points, light settings) and 18 s (36 k-points, spin-polarised) on 4 vCPUs (AMD EPYC).", "Our DFT code, r²SCAN single point, 3 runs (12 atoms): from 13 s to 14 s (both of those: 135 k-points, spin-polarised, light settings) on 16 vCPUs (AMD EPYC), summing to 40 s.", "Our DFT code, r²SCAN relaxation (12 atoms, 180 k-points, 4 steps): 17 s on 16 vCPUs (AMD EPYC).", "Our DFT code, r²SCAN single point with band energies (12 atoms, 192 k-points, bands at 272 k-points): 22 s on 16 vCPUs (AMD EPYC).", "Our DFT code, r²SCAN single point with density of states (12 atoms, 80 k-points, 640-point k-mesh for the density of states): 16 s on 16 vCPUs (AMD EPYC).", "Our DFT code, r²SCAN+SOC single point with density of states (12 atoms, 80 k-points, 640-point k-mesh for the density of states): 39 s on 16 vCPUs (AMD EPYC).", "Together these used 39 vCPU-minutes."]}}